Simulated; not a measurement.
{"formula": "Tl2FeSnCl6", "space_group": "P-1", "property": "Mössbauer parameters", "of": {"nucleus": "119Sn"}, "method": {"name": "r²SCAN+rVV10", "program": "dft", "known_error": "In our tests its isomer shifts missed 27 measured ones by 0.12 mm/s on average, and its splittings were typically a quarter off, and too large for tin(II)."}, "notes": ["The parameters are for atoms at rest. Velocities are for the γ ray of 23.87 keV. They are calculated without the U, on the structure and in the magnetic order that r²SCAN+U+rVV10 gave. The splitting has the sign of eQVzz, for the excited level's tabulated quadrupole moment Q of −132 mb (Stone, IAEA, INDC(NDS)-0833, 2021).", "The hyperfine field rests on the calculated magnetic order, leaves out its orbital and dipolar parts, and isn't given as a value. At Sb in Pd₂MnSb it was 15% too large (Phys. Rev. C 13, OSTI 7362589).", "The isomer shift is against CaSnO₃ or SnO₂, from the density at the nucleus by a straight line that is fitted to the measured shifts of 27 sites. How well it ranks similar crystals hasn't been tested.", "Spin–orbit coupling is left out, which can move the gradients at and beside Tl and Sn. In our tests it moved some heavy elements' by next to nothing, and Bi's in Bi₂Se₃ by over half.", "The gradients are those of the magnetic state, whose order, uneven filling of the orbitals or slight distortion can give a site a gradient or an asymmetry that the structure's symmetry forbids.", "The remaining notes are on the crystal's structure and ground state.", "In our tests on five chlorides and bromides, the gap in r²SCAN with a U was up to 1.5 eV too narrow.", "r²SCAN+U+rVV10 can choose the wrong magnetic order, or give one to a crystal that really has none.", "With a U, an order of the d orbitals can distort a crystal far more than it really does."], "caution": "The crystal's structure or ground state is in some doubt; see the notes after the results.", "structure": {"cell": {"a": 7.158, "b": 7.184, "c": 7.214, "alpha": 119.17, "beta": 90.97, "gamma": 117.66}, "sites": [["Tl", "2i", 0.2315, 0.4947, 0.7584], ["Fe", "1a", 0, 0, 0], ["Sn", "1f", 0.5, 0, 0.5], ["Cl", "2i", 0.166, 0.9825, 0.6955], ["Cl", "2i", 0.2101, 0.4755, 0.2007], ["Cl", "2i", 0.3133, 0.0415, 0.1904]], "relaxed_in": "r²SCAN+U+rVV10 (U = 2.5 eV on Fe)", "starting_structure": "a calculated one from the Alexandria database"}, "values": {"sites": {"Sn": {"isomer_shift_mm_per_s": 4.31, "quadrupole_splitting_mm_per_s": -0.16, "Vzz_1e21_V_per_m2": 1.73, "asymmetry": 0.74, "Vzz_axis": "at 78° to its shortest bond (to Cl)", "contact_hyperfine_field_T": null}}}, "ground_state": {"method": "r²SCAN+U+rVV10", "program": "dft", "energy_above_hull_meV_per_atom": 45, "magnetic_order": "antiferromagnetic"}, "notes_on_the_results": {"notes": ["At Sn the calculation gives a contact hyperfine field of zero.", "By Löwdin's projections, Sn's valence shell holds 1.93 s and 1.32 p electrons, of which the p orbital along the axis of Vzz holds 0.43 electrons, and the two across it 0.45 each on average. These counts move charge from anions to cations, so they compare only between sites with like neighbours, and to about 0.03 electron. In our tests an imbalance of under 0.2 electron followed the gradient poorly. In a few test crystals an s electron was worth about +3.6 mm/s of shift, and a p electron −0.4.", "The remaining notes are on the crystal's structure and ground state.", "The crystal's relaxation began in space group R-3 with 10 atoms in the primitive cell, and didn't keep that symmetry.", "The electrons with a U may settle in several states, and this is the lowest that a search found in this cell."]}, "run_times": {"this_property": ["r²SCAN+rVV10 single point, 3 runs (20 atoms, spin-polarised): from 2.2 min to 2.4 min (both of those: 90 k-points) on 16 vCPUs (Intel Xeon), summing to 6.8 min.", "r²SCAN+rVV10 single point with electric field gradients (20 atoms, 90 k-points, spin-polarised): 2.0 min on 16 vCPUs (Intel Xeon).", "Together these used 2.4 vCPU-hours."]}}